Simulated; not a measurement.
{"formula": "CeYGa2Br2", "space_group": "P3m1", "property": "relaxed structure and formation energy", "method": {"name": "r²SCAN+rVV10", "program": "dft", "known_error": "On layered crystals in our tests, it missed measured formation enthalpies by 0.08 eV per atom and volumes by 1.9% on average. Its competing phases and elements may have used any of our builds. Put on one zero, their energies agreed within 0.13 meV per atom in nine of ten, but about one magnetic run in fifty ended in another state."}, "notes": ["A learned potential took the relaxation's first steps, and DFT finished it. No distortion of lower symmetry was looked for, except any that an order of spins or orbitals brings, so the crystal may be unstable against one.", "The hull is built from a list of measured and predicted phases of these elements, in the same method. Most of those were relaxed by a learned potential and then loosely by DFT, which in a few left the potential's cell as it was.", "In our tests the cohesive energies of 22 transition metals missed by 0.4 eV per atom on average, and a compound carries its elements' errors in proportion.", "A label such as Ga1 counts that element's sites, in the structure's order.", "Our list of phases has no other structure of this formula, so none was compared.", "r²SCAN leaves the 4f electron of trivalent Ce at the Fermi level, which can make an insulator a metal. A partly filled 4f shell has several states in r²SCAN, and a calculation can end in one that is up to 0.1 eV per atom above the lowest.", "Without a U, r²SCAN+rVV10 can turn an insulating oxide or halide with moments into a metal.", "r²SCAN+rVV10 can give a metal moments that are too large, or that the real one lacks, and can choose the wrong order.", "The moment on Ce is the spin alone, without the orbital moment, which opposes the spin and is usually larger."], "caution": "Some of these results are doubtful; see the notes after them.", "structure": {"cell": {"a": 4.158, "c": 10.831}, "sites": [["Ce", "1a", 0, 0, 0], ["Y", "1a", 0, 0, 0.3858], ["Ga", "1b", "1/3", "2/3", 0.1681], ["Ga", "1c", "2/3", "1/3", 0.2282], ["Br", "1b", "1/3", "2/3", 0.5451], ["Br", "1c", "2/3", "1/3", 0.8273]], "relaxed_in": "r²SCAN+rVV10", "before_relaxation": {"source": "a calculated one from the Open Quantum Materials Database", "space_group": "P3m1", "cell": {"a": 4.221, "c": 11.525}, "sites": [["Ce", "1a", 0, 0, 0], ["Y", "1a", 0, 0, 0.3656], ["Ga", "1b", "1/3", "2/3", 0.1606], ["Ga", "1c", "2/3", "1/3", 0.2158], ["Br", "1b", "1/3", "2/3", 0.5159], ["Br", "1c", "2/3", "1/3", 0.8359]]}}, "values": {"formation_energy_eV_per_atom": -1.416, "energy_above_hull_meV_per_atom": 4, "cohesive_energy_eV_per_atom": 4.37, "band_gap_eV": 0.0, "states_at_fermi_level_per_eV_per_atom": 0.1, "unenhanced_sommerfeld_coefficient_mJ_per_K2_per_mol_of_atoms": 0.23, "density_g_per_cm3": 5.41, "volume_Å3_per_atom": 27.02, "magnetic_order": "antiferromagnetic", "kind_of_order_is_decided_in_this_method": false, "net_moment_μB_per_formula_unit": 0.0, "dimensions_of_bonding": 2, "is_polar": true, "nearest_neighbours_Å": {"Ga–Ga": 2.49, "Y–Ga": 2.95, "Y–Br": 2.96, "Ce–Ga": 3.01, "Ce–Br": 3.04}, "neighbours": {"Ce": "3 Ga at 3.01 Å and 3 Br at 3.04 Å", "Y": "3 Ga at 2.95 Å and 3 Br at 2.96 Å", "Ga1": "3 Ga at 2.49 Å and 3 Ce at 3.01 Å", "Ga2": "3 Ga at 2.49 Å and 3 Y at 2.95 Å", "Br1": "3 Y at 2.96 Å [BrY₃ trigonal pyramid]", "Br2": "3 Ce at 3.04 Å [BrCe₃ trigonal pyramid]"}, "lowest_mixture_of_other_formulas": [{"formula": "CeGaBr", "space_group": "P-3m1", "share_of_atoms": 0.5, "formation_energy_eV_per_atom": -1.413, "structure_is_from": "OQMD"}, {"formula": "YGaBr", "space_group": "P-3m1", "share_of_atoms": 0.5, "formation_energy_eV_per_atom": -1.428, "structure_is_by_analogy": true}], "energy_above_that_mixture_meV_per_atom": 4}, "notes_on_the_results": {"notes": ["The states at the Fermi level are averaged over about 0.1 eV. Its bands overlap so little that this average may be what gives it most of them, so they and the Sommerfeld coefficient are only rough.", "Through its 3 Br, Ce shares corners with 6 Ce (Ce–Br–Ce 86°). Through its 3 Br, Y shares corners with 6 Y (Y–Br–Y 89°). That count leaves out Ga.", "The strongest bonds, judged by their lengths, form layers, and the shortest contact between those is Br–Br at 3.89 Å.", "The formation energy is relative to fcc Ce, hcp Y (ferromagnetic in r²SCAN+rVV10, unlike the real metal; the moments lower that metal by about 40 meV per Y atom), α-Ga and solid Br₂.", "The magnetic order is undecided, since the states that were compared may fill their orbitals differently.", "An earlier run with moments ended about 37 meV per atom below the ground state that is given, in a state of the electrons that the final runs didn't find again. So the crystal's energy is probably too high by about that, and the differences between its magnetic orders are in doubt.", "Any gap is under 0.05 eV, as the valence and conduction bands touch or nearly do."]}, "run_times": {"relaxation_and_ground_state": ["The learned potential PET-MAD, first guess at the structure, which DFT may not use (6 atoms): 17 s on 4 vCPUs (AMD EPYC).", "r²SCAN+rVV10 single point, 3 runs (6 atoms, spin-polarised): from 59 s (72 k-points) to 1.7 min (288 k-points, light settings) on 4 vCPUs (Intel Xeon), summing to 4.0 min.", "r²SCAN+rVV10 single point, 6 runs (spin-polarised): from 66 s (12 atoms, 144 k-points, light settings) to 22 min (12 atoms, 270 k-points) on 16 vCPUs, summing to 38 min.", "r²SCAN+rVV10 relaxation, 5 runs (spin-polarised): from 2.4 min (6 atoms, 576 k-points, 7 steps) to 6.3 min (12 atoms, 120 k-points, 7 steps) on 16 vCPUs, summing to 21 min.", "r²SCAN+rVV10 relaxation (12 atoms, 270 k-points, spin-polarised, 5 steps): 9.7 min on 32 vCPUs (Intel Xeon).", "r²SCAN+rVV10 single point (6 atoms, 243 k-points, light settings): 8 s on 4 vCPUs (Intel Xeon).", "r²SCAN+rVV10 single point with band energies, 3 runs (12 atoms, 270 k-points, spin-polarised): from 2.1 min (bands at 17 k-points) to 5.0 min (bands at 220 k-points) on 16 vCPUs (Intel Xeon), summing to 10 min.", "Together these used 24 vCPU-hours."]}}